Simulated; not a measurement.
{"guest": "Ru", "face": "Ta(110)", "about": "Ru in place of Ta, from the face inwards. That bears on whether it gathers at the face of a growing film of Ta, or is buried in it.", "method": "Plane-wave PAW DFT in VASP 6.6.1, with its usual datasets at 450 eV. rev-vdW-DF2 made the structures, from the proposals of the learned potential PET-MAD. RPBE, BEEF-vdW and r²SCAN+rVV10 are single points on those, with all lengths scaled to each one's own lattice. The face is an ideal one, in a small cell with no other defect, and energies are electronic unless they say otherwise. The slab is Ta48, 11.6 Å thick with its lowest 16 atoms held, in a cell of 0.62 nm² by 25.2 Å. Its k-mesh is 3×3 for structures and 4×4 shifted for energies, which are extrapolated from a Gaussian smearing of 0.2 eV, and have a dipole correction. The slab's runs have no spin, and each state was tested for a magnet from one start in rev-vdW-DF2. Against rev-vdW-DF2's, lengths are +1.2% in RPBE, +0.7% in BEEF-vdW, +0.1% in r²SCAN+rVV10. The guest is counted from solid Ru, and the atom that it replaces from solid Ta.", "search": "One Ta atom was replaced in each of 3 of its planes. At each site, PET-MAD relaxed 32 starts up to 1.5 Å off the site, and DFT the lowest one or two that stayed within 2.4 Å of it and left the other atoms on theirs. Any structure in which whole planes of the film had slid was set aside, even if lower, since these values are for the unfaulted film. The guest may be lower between the atoms, on top of the face, or where a neighbour has filled the site, none of which is sought here, and nor is any barrier.", "known_errors": ["Our check against measurements, mostly quoted ones, had only lone atoms in pure metals, with no halogen and only two on a lattice site. It added the interstitials' zero-point energies. For the deepest H's energy against the enthalpy of solution in the bulk, in 14 cases (H), rev-vdW-DF2 was off by a mean 0.11 eV (24% of their mean size), and by 21% in the changes between them, which met our mark. The first figure is 42% in RPBE, 52% in BEEF-vdW and 23% in r²SCAN+rVV10. For the face's state against the deepest, beside the enthalpy of segregation, in 15 cases (C, S, Si and H), rev-vdW-DF2 was off by a mean 0.29 eV (23% of their mean size), and by 56% in the changes between them, which missed our mark. The first figure is 25% in RPBE, 25% in BEEF-vdW and 30% in r²SCAN+rVV10. Those on a lattice site were off by 0.70 eV (50%) and 0.75 eV (79%), against measurements that we had marked beforehand as weak.", "In random samples, the differences between a case's states and tops moved by a mean 0.01 eV (1% of their mean size) and at most 0.10 eV, in 174 cases, with two more k-points each way in rev-vdW-DF2. Lone atoms' formation energies then moved by a mean 0.01 eV (1% of their mean size) and at most 0.14 eV, in 171 cases. The Bader charges' grid wasn't tested.", "Our DFT code, a second code with its own datasets, differed on the energies between states and tops by a mean 0.02 eV (1% of their mean size) and at most 0.14 eV, in 122 cases, and in r²SCAN+rVV10 by a mean 0.02 eV (1% of their mean size) and at most 0.15 eV, in 122 cases. It didn't repeat the formation energies.", "On lattice sites, a larger slab moved those differences in rev-vdW-DF2 by a mean 0.11 eV (13% of their mean size) and at most 0.53 eV, in 18 cases, and the formation energies by a mean 0.09 eV (5% of their mean size) and at most 0.59 eV, in 20 cases.", "Between the atoms, a larger slab moved those differences in rev-vdW-DF2 by a mean 0.08 eV (4% of their mean size) and at most 0.37 eV, in 9 cases, and the formation energies by a mean 0.05 eV (4% of their mean size) and at most 0.20 eV, in 9 cases.", "With three times the starts, on the same potential, 1 of 119 states and 1 of 15 tops were new or over 0.05 eV lower."], "sites": [{"site_under_the_outermost_atoms_Å": 0.0, "the_guest_lies": "in the site", "formation_energy_eV": {"rev-vdW-DF2": -0.95, "RPBE": -1.03, "BEEF-vdW": -1.06, "r²SCAN+rVV10": -1.05, "range": "0.11 eV, 11% of their mean size", "signs": "agree"}, "energy_over_that_at_4.6_Å_eV": {"rev-vdW-DF2": 0.22, "RPBE": 0.11, "BEEF-vdW": 0.1, "r²SCAN+rVV10": 0.23, "range": "0.13 eV, 79% of their mean size", "signs": "agree"}, "in_rev-vdW-DF2": {"move_off_the_site_Å": 0.2, "height_over_the_clean_face's_outermost_atoms_Å": -0.2, "nearest_neighbours_Å": {"Ta": [2.6, 2.6, 2.8, 2.8, 2.8, 2.8, 3.15, 3.15]}, "bader_charge_e": -1.13, "largest_move_of_a_film_atom_Å": 0.07, "it_and_its_neighbours_Å": "Ru 0.00 0.00 -0.20; Ta 1.34 -0.94 -2.23; Ta -1.34 0.95 -2.23; Ta -0.01 -2.79 -0.01; Ta 2.62 0.94 -0.01; Ta -2.63 -0.94 -0.01; Ta 0.01 2.79 -0.01; Ta -1.37 -1.94 -2.27; Ta 1.37 1.94 -2.27"}}, {"site_under_the_outermost_atoms_Å": 2.2, "the_guest_lies": "in the site", "formation_energy_eV": {"rev-vdW-DF2": -0.82, "RPBE": -0.84, "BEEF-vdW": -0.83, "r²SCAN+rVV10": -0.96, "range": "0.14 eV, 16% of their mean size", "signs": "agree"}, "energy_over_that_at_4.6_Å_eV": {"rev-vdW-DF2": 0.35, "RPBE": 0.3, "BEEF-vdW": 0.33, "r²SCAN+rVV10": 0.32, "range": "0.05 eV, 15% of their mean size", "signs": "agree"}, "in_rev-vdW-DF2": {"move_off_the_site_Å": 0.03, "height_over_the_clean_face's_outermost_atoms_Å": -2.28, "nearest_neighbours_Å": {"Ta": [2.69, 2.69, 2.8, 2.8, 2.82, 2.82, 2.83, 2.83]}, "bader_charge_e": -1.19, "largest_move_of_a_film_atom_Å": 0.13, "it_and_its_neighbours_Å": "Ru 0.00 0.00 -2.28; Ta 1.30 -0.92 -0.11; Ta -1.30 0.92 -0.11; Ta 1.33 -0.94 -4.56; Ta -1.33 0.94 -4.56; Ta 2.66 0.94 -2.27; Ta 0.00 2.82 -2.27; Ta 0.00 -2.83 -2.27; Ta -2.66 -0.94 -2.27"}}, {"site_under_the_outermost_atoms_Å": 4.6, "the_guest_lies": "in the site", "formation_energy_eV": {"rev-vdW-DF2": -1.17, "RPBE": -1.14, "BEEF-vdW": -1.16, "r²SCAN+rVV10": -1.29, "range": "0.15 eV, 13% of their mean size", "signs": "agree"}, "in_rev-vdW-DF2": {"move_off_the_site_Å": 0.04, "height_over_the_clean_face's_outermost_atoms_Å": -4.62, "nearest_neighbours_Å": {"Ta": [2.79, 2.79, 2.8, 2.8, 2.81, 2.81, 2.81, 2.81, 3.31, 3.31, 3.31, 3.32, 3.35, 3.35]}, "bader_charge_e": -1.24, "largest_move_of_a_film_atom_Å": 0.09, "it_and_its_neighbours_Å": "Ru 0.00 0.00 -4.62; Ta 1.33 -0.93 -6.89; Ta -1.32 0.94 -6.89; Ta 1.33 -0.94 -2.33; Ta -1.33 0.94 -2.33; Ta 0.01 -2.81 -4.61; Ta -2.65 -0.93 -4.61; Ta 2.65 0.93 -4.61; Ta -0.01 2.81 -4.61; Ta -1.36 -1.92 -6.95; Ta -1.36 -1.92 -2.28; Ta 1.36 1.92 -2.28; Ta 1.36 1.92 -6.95; Ta 2.73 -1.93 -4.61; Ta -2.73 1.93 -4.61"}}], "run_times": ["rev-vdW-DF2 single points on a crystal at several volumes in VASP, 2 runs (1 to 2 atoms): 370 to 398 s each on 16 vCPUs (AMD EPYC).", "RPBE single points on a crystal at several volumes in VASP, 2 runs (1 to 2 atoms): 25 to 45 s each on 16 vCPUs (AMD EPYC).", "BEEF-vdW single points on a crystal at several volumes in VASP, 2 runs (1 to 2 atoms): 384 to 386 s each on 16 vCPUs (AMD EPYC).", "r²SCAN+rVV10 single points on a crystal at several volumes in VASP, 2 runs (1 to 2 atoms): 97 to 132 s each on 16 vCPUs (AMD EPYC).", "a search with the learned potential PET-MAD, 4 runs (48 atoms): 24 to 43 s each on 16 vCPUs (AMD EPYC, Intel Xeon).", "rev-vdW-DF2 relaxation of a slab in VASP, with the learned potential PET-MAD choosing the steps, 5 runs (48 atoms): 540 to 1,179 s each on 16 vCPUs (AMD EPYC, Intel Xeon).", "rev-vdW-DF2 single point on a slab in VASP, with Bader's charges by critic2, 4 runs (48 atoms): 451 to 613 s each on 16 vCPUs (AMD EPYC, Intel Xeon).", "RPBE, BEEF-vdW and r²SCAN+rVV10 single points on a slab in VASP, 4 runs (48 atoms): 2,011 to 2,456 s each on 16 vCPUs (AMD EPYC).", "rev-vdW-DF2 test for spin in VASP, 4 runs (48 atoms): 1,208 to 1,568 s each on 16 vCPUs (AMD EPYC, Intel Xeon)."]}